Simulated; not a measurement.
{"material": "amorphous SiO₂/largely crystalline HfO₂ with an oxide layer of 75% Lu and 25% Al", "family": "dipole layers between amorphous silica and largely crystalline hafnia", "design": {"dopant": "Al", "codopant": "Lu", "share": 75}, "added_cations_1e14_per_cm2": {"Al": 1.81, "Lu": 5.44}, "method": "Learned potentials made this structure. NEP89 quenched the two films, and PET-MAD relaxed them, and then, with every mass set to 25 u, melted the middle of the stack at 5000 K, held it at 3200 K for 4.5 ps, cooled it to 1400 K in 9 ps and then to 100 K, and relaxed it. r²SCAN in our DFT code at 500 eV (PAW, Γ point, dipole correction) then relaxed it for up to 12 steps, towards 0.12 eV/Å. Atoms tagged 0 stayed where the potentials put them, and those tagged 2 moved as one body. The undoped stacks' and crystalline oxides' values were calculated beforehand in our DFT code, with the same PAW files. A threshold shift is the vacuum step of a blank, which is the same stack with a layer of HfO₂, less this stack's.", "check_against_measurements": {"summary": "This method missed its check against measured shifts twice. At first, against the stack with no layer, only three of La, Al, Y, Mg and Sc had the right sign, where four were asked. The blank was brought in after that, and Ti, Ta, Sr and three lanthanides were tried, the last with Y standing in for them in the melt. Differences between layers were then 0.32 V off (root mean square), where 0.25 was allowed and predicting no change gives 0.44. Against the blank, ten of the 11 shifts were too negative, and two of the three measured as positive weren't reproduced. The most negative shift was about twice the largest reported for it, and for the four new elements with negative measured shifts, differences were no better than predicting none. So the check supports a large change's direction, and not its size. Most measured doses are unknown, and two values are inferred from abstracts. The other elements, and the gap, thickness and energy, are unchecked.", "properties": {"threshold shift": {"bar": "missed, with differences between layers 0.32 V off, where 0.25 was allowed and predicting no change gives 0.44, and two of three measured positive shifts not reproduced", "least_change_taken_as_resolved": "0.75 V"}}}, "limits": "There is no silicon channel, gate metal or fixed charge, and the layer was put at the interface by hand. The potentials have no explicit long-range electrostatics. PET-MAD's energies favour large dipoles more than r²SCAN's do, so it probably exaggerates differences between layers. The slab's free faces can set its gap. The melt's height is fixed by an assumed volume for each oxide, which the added thickness mostly repeats.", "zero_of_the_shifts": "The blank only adds HfO₂ to HfO₂, which should shift nothing, yet its vacuum step lies 0.26 ± 0.05 V from that of the stack with no layer, for an unknown cause. So the zero of these shifts is unsure by about that much, and those from the blank were mostly more negative than the measured ones. This layer's mean shift is negative from the blank and positive from the stack with no layer, so the calculation doesn't show which way it moves a threshold.", "cells": 128, "threshold_shift_V": {"mean": -0.116, "standard_error": 0.075}, "added_thickness_angstrom": {"mean": 2.326, "standard_error": 0.024}, "slab_gap_r2SCAN_plus_HSE06_opening_eV": {"mean": 4.939, "standard_error": 0.044}, "energy_per_cation_from_crystalline_oxide_eV": {"mean": 0.217, "standard_error": 0.029}, "single_cells_shifts_V": [0.19, 0.84, 1.6, 0.06, -0.72, -0.22, -1.45, -0.29, -0.14, -0.81, 1.59, 0.65, 0.96, -0.58, 0.5, 1.07, -0.26, -0.87, -0.28, 1.38, -1.52, 1.88, 0.22, 0.1, -0.59, -0.27, -0.44, -0.77, -1.74, -0.17, 0.79, -1.28, -0.24, -0.68, 0.02, 0.09, -0.6, 0.13, -0.16, -1.45, 0.01, 0.92, -0.63, 0.1, 0.82, 0.7, 0.78, 0.68, -1.0, -0.66, 2.07, -0.27, -0.42, 0.66, -0.86, 0.73, -0.16, -0.36, -0.25, -0.48, 1.21, -0.61, 0.09, -0.73, -0.17, 1.7, 0.53, -0.63, -1.14, 0.12, -1.05, 0.1, 0.4, -0.5, -0.43, -1.91, 0.82, 0.3, -1.93, -0.21, -0.94, 0.07, 0.44, -0.79, 0.21, -0.86, 0.13, 2.07, -0.5, 0.87, -1.59, -0.18, 0.09, -0.29, -0.72, 0.23, -1.66, 0.18, -0.19, -1.0, -0.99, 0.5, -1.3, -0.38, 0.21, -1.55, 0.37, -0.62, -0.35, 0.35, 0.93, -0.57, 1.03, 0.65, -0.12, -0.7, 0.32, 0.07, -0.32, -1.47, -0.3, -0.09, 1.15, -1.71, 0.91, -0.58, 0.25, -0.92], "report": "Means over 128 cells, each ± its standard error. Learned potentials melted, quenched and relaxed them, and r²SCAN relaxed their middles further.\nThreshold shift from the blank: −0.12 ± 0.07 V. Single cells scatter by 0.85 V, with quartiles of −0.64, −0.18 and +0.37 V.\nThat is a dipole of −0.04 ± 0.03 D for each added cation, counted positive where the hafnia's side is positive.\nFrom the stack with no layer, the shift would be +0.15 ± 0.08 V. The check against measurements didn't settle which zero is better.\nFormal ionic charges on the same atoms, with no electronic screening, would give +0.10 ± 0.32 V from the blank.\nIn 4 of the cells, HSE06 at fixed atoms moves the shift by +0.07 ± 0.01 V. That isn't included.\nMeasured with Al alone, in other stacks: +40 mV for each 10¹⁴/cm² (Suarez-Segovia et al., IEEE Electron Device Letters), and +0.12 V for 0.56 nm of its oxide (Zheng et al., IEEE Transactions on Electron Devices, 2022).\nNo measured shift was compared for Lu.\nAl: effective coordination number 4.2, with Al–O bonds of 1.79 Å. Of its oxygens, 36% also bind Si and 58% Hf. Its depths have a standard deviation of 1.9 Å.\nLu: effective coordination number 5.1, with Lu–O bonds of 2.20 Å. Of its oxygens, 48% also bind Si and 56% Hf. Its depths have a standard deviation of 1.9 Å.\nAgainst the stack with no layer, Si–O–Si bridges change by −3.2 ± 0.2 a cell, and oxygens on just one Si by +6.5 ± 0.4. Against the blank, whose HfO₂ itself opens about two bridges, they change by −1.2 ± 0.2 and +2.4 ± 0.4.\nThickness added to the stack with no layer: +2.33 ± 0.02 Å. The melt was held 2.39 Å taller, by an assumed 32.9 Å³ for each added cation with its oxygen, so this thickness mostly repeats an input.\nGap of the whole slab: 4.94 ± 0.04 eV, against 5.09 in the blank. It is r²SCAN's mean of 3.89 eV, plus the 1.05 eV that HSE06 adds in 4 of the cells.\nIn r²SCAN the highest filled state lies 91% on O, with 22% in the two unmelted outer layers. In r²SCAN the lowest empty state lies 48% on Hf, 46% on O, with 59% in the two unmelted outer layers. A state's shares are as our DFT code divides it among the atoms, and another division would give other shares.\nEnergy to take in a cation from Al₂O₃ (space group 167, relaxed in r²SCAN in VASP) and Lu₂O₃ (space group 206, relaxed in r²SCAN in VASP): +0.22 ± 0.03 eV. It includes what the fast quench leaves in the glass.\nr²SCAN's root mean square force on the melted atoms was 0.19 eV/Å before it relaxed them. The largest force left in a cell has a median of 0.10 eV/Å, and is at most 2.80.", "run_times": ["melt and quench of 2 cells with the learned potential PET-MAD, 64 runs (164 atoms): 2,341 to 5,345 s each on 4 vCPUs (AMD EPYC, Intel Xeon).", "r²SCAN relaxation in our DFT code, 128 runs (164 atoms): 129 to 1,800 s each on 16 vCPUs (AMD EPYC, Intel Xeon).", "HSE06 single point in our DFT code, 4 runs (164 atoms): 453 to 1,175 s each on 16 vCPUs (AMD EPYC, Intel Xeon)."]}